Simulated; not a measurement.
{"formula": "ScUS3", "space_group": "Cmcm", "property": "lattice thermal conductivity", "of": {"temperature_K": 300}, "method": {"name": "the phonons' Boltzmann equation with three-phonon, four-phonon and isotope scattering but none by spins, and wave-like tunnelling between branches, on forces from r²SCAN", "program": "The DFT code, phono3py 4.13 and FourPhonon 1.3, with our own scripts for the force constants", "known_error": "In our test of r²SCAN near 300 K on 44 crystals that are bonded in three dimensions, it lay typically 13% above single crystals' measured values and 50% above polycrystals', and one in ten was off by a factor of 2. None of those was a metal or a magnet, or held hydrogen."}, "notes": ["The crystal is taken as perfectly ordered, and any mixing of its elements on one kind of site, as in a solid solution, would usually lower the conductivity, and greatly if their masses differ widely.", "The conductivity is a mean over directions, for the perfect lattice as it is at 0 K, whether or not that survives to this temperature.", "The force constants were fitted to the forces in 64 randomly displaced supercells, without the long-range forces of Born charges, for which the crystal's gap in r²SCAN is too narrow.", "The forces are those of the antiferromagnetic state that was calculated, at 0 K. Heat that the spins carry is left out, and so is their scattering of phonons. That scattering would lower the lattice's part, above all where the spins are disordered. In our test at 300 K, MnF₂, MnO and MnTe, and NiO and Fe₂O₃ with a U, came out at 0.7 to 1.4 times their measured conductivities, but Cr₂O₃ at 3.4 times.", "The strongest bonds set the cubic forces' share, which says little of a loosely held atom.", "The carriers' medians are weighted by the heat that each mode carries, and that of the free path needn't be the product of the other two. These medians follow whichever modes still carry the heat, so more scattering can raise them.", "The carriers' speed along a direction is only its part that way, and the figures that name no direction are of the mean.", "Branches are counted from the lowest at each wavevector.", "The phonons' mesh has 1,050 wavevectors, and a listed mode's share of the heat is that of all its equivalent wavevectors together. The modes nearest Γ also stand for the longer waves that the mesh misses, so their shares, and those of the lowest frequencies, depend on the mesh.", "Tunnelling between branches is in the conductivity, and is left out of the shares of the heat and of the medians.", "An element's sites are numbered in the order in which the structure lists them.", "The heat capacity and the diffusivity too are the vibrations' alone.", "Wavevectors q are in the reciprocal axes of the conventional cell.", "The vibrations are calculated without spin–orbit coupling, which can shift them with such heavy atoms.", "The remaining notes are on the crystal's structure and ground state.", "A partly filled 5f shell has several states in r²SCAN, and a calculation can end in one that is up to 0.1 eV per atom above the lowest, with another gap and another ranking of the magnetic orders.", "The ground state's moments on uranium are the spins alone, without the orbital moments that spin–orbit coupling brings. The real moments on uranium, and their order, may be quite different, or they may vanish.", "r²SCAN puts the filled 5f levels of uranium too high and the empty ones too low, so the real gap may be much wider than r²SCAN's.", "The ground state's two gaps alone don't show whether spin–orbit coupling has inverted the bands.", "r²SCAN can choose the wrong magnetic order, or give one to a crystal that really has none."], "values": {"conductivity_W_per_m_K": 4.3, "conductivity_by_axis_W_per_m_K": {"a": 6.2, "b": 3.0, "c": 3.8}, "isotopically_pure_conductivity_W_per_m_K": 4.4, "conductivity_in_100_nm_grains_W_per_m_K": 2.9, "conductivity_by_axis_within_one_100_nm_grain_W_per_m_K": {"a": 4.4, "b": 1.4, "c": 3.0}, "frequency_below_which_heat_is_carried_in_100_nm_grains_cm-1": {"50%": 88, "90%": 219}, "percent_of_heat_by_the_lowest_three_branches_in_100_nm_grains": 37, "lattice_thermal_diffusivity_mm2_per_s": 2.4, "isochoric_heat_capacity_MJ_per_m3_K": 1.79, "heat_carriers": {"median_free_path_nm": 22, "median_speed_km_per_s": 2.4, "median_lifetime_ps": 12, "percent_of_heat_capacity_that_carries_half_the_heat": 1.7}, "heat_carriers_along_the_best_direction": {"median_speed_km_per_s": 1.9, "median_lifetime_ps": 11, "percent_of_heat_capacity_that_carries_half_the_heat": 1.7}, "heat_carriers_along_the_worst_direction": {"median_speed_km_per_s": 2.1, "median_lifetime_ps": 43, "percent_of_heat_capacity_that_carries_half_the_heat": 0.08}, "frequency_below_which_heat_is_carried_cm-1": {"50%": 56, "90%": 200}, "percent_of_heat_by_frequency_cm-1": {"0 to 25": 21, "25 to 50": 26, "50 to 75": 14, "75 to 100": 8, "100 to 125": 5, "125 to 150": 7, "150 to 175": 6, "175 to 200": 4, "200 to 225": 4, "225 to 250": 1, "over 250": 5}, "percent_of_heat_by_branch": {"1": 13, "2": 18, "3": 25, "4": 3, "5": 7, "6": 6, "7 to 30": 30}, "modes_that_carry_the_most_heat": [{"branch": 3, "at": "q = (0, 1/5, 0)", "equivalent_wavevectors": 2, "frequency_cm-1": 24, "speed_km_per_s": 4.3, "lifetime_ps": 230, "percent_of_heat": 6.8}, {"branch": 2, "at": "q = (1/15, 1/5, 0)", "equivalent_wavevectors": 4, "frequency_cm-1": 21, "speed_km_per_s": 2.6, "lifetime_ps": 200, "percent_of_heat": 4.0}, {"branch": 3, "at": "q = (1/15, 0, 0)", "equivalent_wavevectors": 2, "frequency_cm-1": 30, "speed_km_per_s": 4.8, "lifetime_ps": 78, "percent_of_heat": 3.3}, {"branch": 3, "at": "q = (1/15, 0, 1/7)", "equivalent_wavevectors": 4, "frequency_cm-1": 38, "speed_km_per_s": 4.4, "lifetime_ps": 33, "percent_of_heat": 1.9}, {"branch": 3, "at": "q = (0, 0, 1/7)", "equivalent_wavevectors": 2, "frequency_cm-1": 25, "speed_km_per_s": 4.4, "lifetime_ps": 59, "percent_of_heat": 1.7}, {"branch": 1, "at": "q = (1/15, 1/5, 1/7)", "equivalent_wavevectors": 8, "frequency_cm-1": 24, "speed_km_per_s": 2.5, "lifetime_ps": 45, "percent_of_heat": 1.4}, {"branch": 1, "at": "q = (0, 1/5, 1/7)", "equivalent_wavevectors": 4, "frequency_cm-1": 18, "speed_km_per_s": 2.3, "lifetime_ps": 97, "percent_of_heat": 1.4}, {"branch": 3, "at": "q = (1/15, 1/5, 1/7)", "equivalent_wavevectors": 8, "frequency_cm-1": 45, "speed_km_per_s": 4.0, "lifetime_ps": 17, "percent_of_heat": 1.4}], "heat_capacity_weighted_anharmonic_linewidth_percent_of_frequency": 1.3, "cubic_forces_at_classical_thermal_displacements_percent_of_harmonic": 16, "four_phonon_percent_of_heat_carrying_phonons_scattering": 9, "tunnelling_percent_of_conductivity": 3}, "structure": {"cell": {"a": 3.76, "b": 12.221, "c": 9.224}, "sites": [["Sc", "4a", 0, 0, 0], ["U", "4c", 0, 0.2526, 0.25], ["S", "4c", 0, 0.9192, 0.25], ["S", "8f", 0, 0.3596, 0.5605]], "relaxed_in": "r²SCAN", "starting_structure": "a calculated one from the Materials Project"}, "ground_state": {"method": "r²SCAN", "program": "dft", "energy_above_hull_meV_per_atom": 0, "magnetic_order": "antiferromagnetic"}, "notes_on_the_results": {"notes": ["The conductivity would be 10% higher without four-phonon scattering, and 1% lower in the relaxation-time approximation.", "Our own correction for the longest sound waves, which phono3py's mesh samples poorly, gives 12% of the conductivity.", "The grains' walls are taken to scatter every phonon. The conductivity in grains includes 0.14 W/(m K) of tunnelling, which was calculated again with the walls' scattering added to the modes' widths. The values by axis within one grain include tunnelling.", "Tunnelling isn't calculated again for the mean values without four-phonon scattering and with one isotope of each element, but is held at 0.14 W/(m K).", "By the fitted force constants, the lowest optical mode at Γ is 69 cm⁻¹, moving the atoms mostly along a, with 94% of its kinetic energy on U; and the lowest mode of the waves that double the cell, at q = (0, 0, 1/2), is 43 cm⁻¹, moving the atoms mostly along b, with 75% of its kinetic energy on U and 17% on S (11% on S2). A mode can be low because its atoms are heavy, so these shares needn't show which atom is held most loosely.", "A separate calculation of its harmonic spectrum, by frozen waves, found no imaginary mode at its own wavevectors."]}, "run_times": {"this_property": ["Drawing of randomly displaced supercells: 1 s on 4 vCPUs (AMD EPYC).", "r²SCAN single point, 68 runs (spin-polarised): from 95 s (60 atoms, 14 k-points) to 12 min (100 atoms, 24 k-points) on 16 vCPUs (AMD EPYC), summing to 5.5 h.", "phono3py and FourPhonon, phonon Boltzmann transport with three-phonon scattering and randomly sampled four-phonon processes, after a fit of force constants to given forces (10 atoms, 1,050 three-phonon q-points): 3.5 min on 16 vCPUs (AMD EPYC).", "Together these used 89 vCPU-hours."]}}